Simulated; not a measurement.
{"formula": "NaBiO3", "space_group": "R-3", "property": "relaxed structure and ground state", "method": {"name": "optB86b-vdW", "program": "VASP 6.6.1", "in_general": "The crystal is relaxed with density functional theory in VASP, a plane-wave PAW code, using optB86b-vdW, a nonlocal van der Waals functional, with spin. DFT starts from a learned potential's guess (PET-MAD or PET-OMat) where that lies near the starting structure, and from the starting structure too where the guess goes far. A few collinear magnetic orders are tried wherever a moment survives, and the relaxation keeps the starting symmetry unless such an order lowers it. All this is at 0 K, for perfectly ordered crystals, without zero-point energy, spin–orbit coupling or a Hubbard U. VASP gives the energies, forces and stresses, and our own optimiser moves the atoms and the cell, with the stress corrected for the finite cutoff."}, "values": {"volume_Å3_per_atom": 14.59, "density_g_per_cm3": 6.37, "formation_energy_eV_per_atom": -1.28, "band_gap_eV": 1.17, "least_direct_gap_eV": 1.29, "magnetic_order": "none"}, "structure": {"cell": {"a": 5.636, "c": 15.918}, "sites": [["Na", "6c", 0, 0, 0.1382], ["Bi", "6c", 0, 0, 0.344], ["O", "18f", 0.0181, 0.3872, 0.9243]], "relaxed_in": "optB86b-vdW", "starting_structure": "a measured one from the Crystallography Open Database", "before_relaxation": {"space_group": "R-3", "cell": {"a": 5.567, "c": 15.989}, "sites": [["Na", "6c", 0, 0, 0.1446], ["Bi", "6c", 0, 0, 0.3428], ["O", "18f", 0.0174, 0.3888, 0.9256]]}}, "measured": ["Measured at an unlisted temperature: a = 5.567 Å and c = 15.989 Å (Kumada et al., Materials Research Bulletin 35, 2397, 2000; COD 1526788). The relaxed volume is 2.0% larger. In the measured cell, the relaxed fractional coordinates put every atom within 0.11 Å of its measured place."], "notes_on_the_results": {"notes": ["Relaxed NaBiO₃: space group R-3, 10 atoms in the primitive cell, 14.59 Å³ per atom, 6.37 g/cm³", "Neighbours: Na has 6 O (3 at 2.35 and 3 at 2.54 Å) [NaO₆ octahedron, angles 70 to 103°]. Bi has 6 O (3 at 2.12 and 3 at 2.17 Å) [BiO₆ octahedron, angles 81 to 98°]. O has 2 Bi at 2.12 and 2.17 Å and 2 Na at 2.35 and 2.54 Å. The shortest Bi–Bi distance is 3.27 Å, Na–Bi 3.28 Å and Na–Na 3.38 Å.", "Formation energy: −1.280 eV per atom, from bcc Na (space group Im-3m), rhombohedral Bi (space group R-3m) and O₂ molecules.", "Magnetism: no moments survive from a start with parallel spins.", "Band gap (optB86b-vdW): 1.17 eV, indirect, from a point near k = (0.53, −0.39, 0.33) to Γ. The least direct gap is 1.29 eV, at Γ. Here k is in the reciprocal axes of the conventional cell."]}, "run_times": {"this_calculation": ["VASP, optB86b-vdW single point, 2 runs (10 atoms): 43 s (50 k-points, spin-polarised, light settings) and 60 s (162 k-points) on 16 vCPUs.", "The learned potential PET-OMat, finite-difference Hessian to precondition DFT's relaxation (10 atoms): 9 s on 4 vCPUs (Intel Xeon).", "VASP, optB86b-vdW relaxation (10 atoms, 50 k-points, 4 steps): 78 s on 16 vCPUs (AMD EPYC).", "VASP, optB86b-vdW single point with band energies (10 atoms, 4×4×4 k-mesh, bands at 130 k-points): 97 s on 16 vCPUs (AMD EPYC).", "Together these used 75 vCPU-minutes."]}}